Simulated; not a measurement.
{"subject": "A step of wet etching: the Si–N bond of SiF₃–NHSiH₃, attacked in water by H₃O⁺ (hydrolysis), with no further water molecules", "context": "The cluster is a free molecule that stands for one site of silicon nitride, with no lattice to hold it. The etchant is met in acid baths. Clusters and etchants are crossed systematically, so this needn't be a workable etch, and one step's rate isn't a film's etch rate.", "cluster_smiles": "F[Si:1](F)(F)[NH:2][SiH3]", "etchant_smiles": "[OH3+:3]", "numbered_atoms": "1 is the centre, 2 leaves it, and 3 or an atom like it attacks. Protons on N, O, S and halogens are free to move, so the names are of the starting forms.", "total_charge": 1, "method": {"search": "A learned potential (OrbMol-v2), with a correction for the solvent that we fitted to DFT, searched at random for the complexes, intermediates and saddles, with protons passing directly or by way of the other molecules. It kept only paths on which the named etchant breaks the named bond, though a water may bind the centre too, and which leave the cluster's other bonds whole. So an attack by another of the molecules, on another bond or on a capping group may be faster. Most of that search ran on a quicker network that we taught to copy the potential, which then refined the lowest. All structures are closed shells, so no path by way of radicals, or of the solid's own electrons and holes, was searched.", "structures_and_vibrations": "B3LYP-D4 in PySCF, in a C-PCM continuum of water with SMD's radii (but at least 2 Å for metals), then converged the lowest candidates, followed each saddle downhill to both its ends by relaxations in short steps, and gave the vibrations, by differences of its forces. Its basis is def2-SVP on H to F, and def2-TZVP on heavier atoms without the main groups' f functions, with diffuse functions on N, chalcogens and halogens. Every structure, vibration and energy here is from DFT or beyond. ", "energies": "Final energies are single points by PySCF, in the def2-TZVPD basis with density fitting, in SMD's continuum of water at 25 °C, with SMD18's radii for Br and I and at least 2 Å for each metal. Elements past Kr have def2's scalar-relativistic core potentials, and there is no other relativity, no spin–orbit coupling and no counterpoise correction. The second continuum is C-PCM, with 1.2 times the van der Waals radii (1.32 Å for H, and at least 2.4 Å for metals) and no surface tensions. The values in a vacuum are on the same structures. There most ions with two or more negative charges don't bind their last electrons, which only the basis holds in. CCSD(T) is a composite estimate of its basis limit in a vacuum, with ωB97M-V's solvation energy added: Hartree–Fock in quadruple zeta, MP2's correlation extrapolated from triple and quadruple zeta (both by PySCF), and Psi4's DLPNO-CCSD(T) less its local MP2 in triple zeta, with its normal cut-offs, but for a tight one on pairs and looser ones on triples. The bases are jun-cc-pV(n+d)Z for H, B to F and Al to Cl, cc-pwCVnZ for the d block, and aug-cc-pwCVnZ less its highest diffuse shell for the heavier p block, with core potentials from Cu on. The d block's outer cores and the heavier p block's d shells are correlated, and other cores are frozen. On 14 small reactions of ours, the local approximation was 0.014 eV (0.6% of their mean size) from canonical CCSD(T) on average, and at most 0.04 eV (3%), and bound every complex a little too weakly.", "charges_and_bond_orders": "Charges, Wiberg's bond orders (both in intrinsic atomic orbitals) and frontier levels are ωB97M-V's in SMD. Atoms are numbered by their lines in that point's own structure, and angles are in degrees.", "free_energies": "A free energy adds to each method's energy the zero-point and thermal terms of a rigid rotor and harmonic oscillator, with Grimme's free-rotor entropy for soft modes, at 1 mol/L. Each state is the lowest arrangement that was found for it, with no symmetry number or entropy of conformers, so values are for one bond. Changes of conformer and of hydrogen bonds, the moves of protons away from an intermediate's centre or within the reactants' and products' complexes, and a metal's uptake of water are all taken to be fast.", "barriers_and_rates": "The barrier is the largest rise in free energy along the path, from the separate reactants, their complex, or any intermediate that is reached before that rise's top. B3LYP-D4, with estimated thermal terms, judges which minima off the path are so reached. But where such a minimum seemed deep enough to raise the barrier, and its way in lay within about 30 kJ/mol of that top, ωB97M-V at 25 °C settles it for all methods. Every method's barrier is along the path that is lowest by ωB97M-V, which needn't be its own lowest. Rates are Eyring's, with no tunnelling or recrossing. The continuum is that of pure water at 25 °C at every temperature, which is a rough stand-in for a hot or concentrated bath, and its own entropy is counted in the energy. Bringing molecules together costs a gas's entropy here, so a barrier from the separate reactants probably grows too fast with temperature, by roughly 15 kJ/mol in 100 K, and these rates give no reliable activation energy."}, "known_errors": "These calculations missed their check against measurements, in every method. On 31 measured rates of molecules in water, ωB97M-V's barriers are 13 kJ/mol (17%) off on average, which is over a hundredfold in rate. It orders 49 of 53 clearly different pairs of molecules' rates rightly, but its differences are about as far off as the measured ones are large. Against 19 etch rates of Si, Ge and their compounds, each taken as one site's barrier, it's 27 kJ/mol (30%) off, and orders only 16 of 21 clear pairs rightly, so it doesn't predict selectivities. Its 22 activation energies are 30 kJ/mol (51%) too low on average. No molecule tested an oxidation, fluoride's attack on Si, or any bond of Si or Ge but Si–O, and nothing tested HfO₂, ZrO₂, a low-k film or any III–V compound but AlN. For Si–N bonds, ωB97M-V's barriers are 38 kJ/mol (40%) too low on average against six etch rates of silicon nitride, and they wrongly make it faster than silica in dilute HF. The continuum alone hydrates a small ion too weakly, so with few waters the separate reactants lie too high, by tens of kJ/mol where there are none, and the levels above them are too low. The barrier can still be much higher, with so little water to carry a proton or hydrate the group that leaves. Water's own path also runs in such a bath, so a barrier above water's doesn't mean that this etchant slows the step. In our own tests, three new searches in place of the one, with an earlier and less thorough way of following them up, moved 102 barriers by 4 kJ/mol (6%) on average, 13 of them by over 10, and by at most 26. Converging and vibrating the structures again in a triple-zeta basis on every atom moved 21 smaller cases' barriers by 1.2 kJ/mol (1.4%) on average, and by at most 4. The forces leave out the grid's response. Adding it, on a finer grid, moved 34 structures' free energies by 0.3 kJ/mol on average (0.4% of a typical barrier), and by at most 3.", "separate_reactants": {"about": "The zero of every level is the cluster alone at 1 mol/L, and the etchant together with its waters at 1 mol/L, each in the continuum.", "cluster": {"centre": "Si2", "centre's_charge": 2.09, "centre's_neighbours": [{"atoms": "Si2–N5", "group": "NH(Si), which leaves", "length_ang": 1.665, "bond_order": 0.86, "charge": -1.22, "hydrogen_bonds_accepted": 0}, {"atoms": "Si2–F1", "group": "F", "length_ang": 1.595, "bond_order": 0.65, "charge": -0.57, "hydrogen_bonds_accepted": 0, "angle_from_the_leaving_atom": 115}, {"atoms": "Si2–F3", "group": "F", "length_ang": 1.59, "bond_order": 0.65, "charge": -0.57, "hydrogen_bonds_accepted": 0, "angle_from_the_leaving_atom": 111}, {"atoms": "Si2–F4", "group": "F", "length_ang": 1.592, "bond_order": 0.65, "charge": -0.57, "hydrogen_bonds_accepted": 0, "angle_from_the_leaving_atom": 113}], "highest_filled_eV": -10.574, "lowest_empty_eV": 0.729, "imaginary_modes_counted_as_real_per_cm": ["52i"]}, "etchant_with_its_waters": {"molecules": "H₃O⁺", "highest_filled_eV": -15.674}}, "mechanism": "associative: the centre takes a new group, and the bond breaks afterwards", "lowest_path_found": [{"point": "the reactants' complex", "molecules": "Si₂H₅NF₃⁺ + H₂O", "free_energy_at_25_C_kJ_per_mol": {"ωB97M-V": 20.8, "PBE0-D3(BJ)": 11.8, "r²SCAN-D4": 13.7, "LC-ωPBE-D3(BJ)": 16.8, "CCSD(T)": 20.7, "ωB97M-V in C-PCM": -1.4}, "energy_without_thermal_terms_by_ωB97M-V_kJ_per_mol": -13.8, "centre": "Si2", "centre's_charge": 2.15, "centre's_neighbours": [{"atoms": "Si2–N5", "group": "NH₂(Si), which leaves", "length_ang": 1.756, "bond_order": 0.66, "charge": -1.01, "hydrogen_bonds_accepted": 0}, {"atoms": "Si2–F1", "group": "F", "length_ang": 1.57, "bond_order": 0.7, "charge": -0.54, "hydrogen_bonds_accepted": 0, "angle_from_the_leaving_atom": 110}, {"atoms": "Si2–F3", "group": "F", "length_ang": 1.571, "bond_order": 0.69, "charge": -0.55, "hydrogen_bonds_accepted": 0, "angle_from_the_leaving_atom": 108}, {"atoms": "Si2–F4", "group": "F", "length_ang": 1.573, "bond_order": 0.69, "charge": -0.55, "hydrogen_bonds_accepted": 0, "angle_from_the_leaving_atom": 109}]}, {"point": "saddle 1", "what": "Between the two ends of its descents, Si2–O7 forms.", "unstable_mode_per_cm": "93i", "that_mode_mostly_changes": ["Si2–O7"], "free_energy_at_25_C_kJ_per_mol": {"ωB97M-V": 25.2, "PBE0-D3(BJ)": 22.3, "r²SCAN-D4": 22.9, "LC-ωPBE-D3(BJ)": 24.8, "CCSD(T)": 25.6, "ωB97M-V in C-PCM": 1.0}, "energy_without_thermal_terms_by_ωB97M-V_kJ_per_mol": -13.4, "centre": "Si2", "centre's_charge": 2.13, "centre's_neighbours": [{"atoms": "Si2–N5", "group": "NH₂(Si), which leaves", "length_ang": 1.774, "bond_order": 0.63, "charge": -0.98, "hydrogen_bonds_accepted": 0}, {"atoms": "Si2–F1", "group": "F", "length_ang": 1.578, "bond_order": 0.68, "charge": -0.55, "hydrogen_bonds_accepted": 0, "angle_from_the_leaving_atom": 106}, {"atoms": "Si2–F3", "group": "F", "length_ang": 1.568, "bond_order": 0.7, "charge": -0.54, "hydrogen_bonds_accepted": 0, "angle_from_the_leaving_atom": 112}, {"atoms": "Si2–F4", "group": "F", "length_ang": 1.569, "bond_order": 0.69, "charge": -0.54, "hydrogen_bonds_accepted": 0, "angle_from_the_leaving_atom": 110}, {"atoms": "Si2–O7", "group": "OH₂", "length_ang": 2.796, "bond_order": 0.07, "charge": -0.77, "hydrogen_bonds_accepted": 1, "angle_from_the_leaving_atom": 68}]}, {"point": "intermediate 1", "what": "an adduct", "molecules": "Si₂H₇NOF₃⁺", "free_energy_at_25_C_kJ_per_mol": {"ωB97M-V": -14.0, "PBE0-D3(BJ)": -15.2, "r²SCAN-D4": -17.9, "LC-ωPBE-D3(BJ)": -16.9, "CCSD(T)": -12.4, "ωB97M-V in C-PCM": -31.4}, "energy_without_thermal_terms_by_ωB97M-V_kJ_per_mol": -63.8, "centre": "Si2", "centre's_charge": 2.06, "centre's_neighbours": [{"atoms": "Si2–N5", "group": "NH₂(Si), which leaves", "length_ang": 1.882, "bond_order": 0.53, "charge": -0.94, "hydrogen_bonds_accepted": 0}, {"atoms": "Si2–F1", "group": "F", "length_ang": 1.6, "bond_order": 0.64, "charge": -0.57, "hydrogen_bonds_accepted": 0, "angle_from_the_leaving_atom": 92}, {"atoms": "Si2–F3", "group": "F", "length_ang": 1.6, "bond_order": 0.63, "charge": -0.57, "hydrogen_bonds_accepted": 0, "angle_from_the_leaving_atom": 92}, {"atoms": "Si2–F4", "group": "F", "length_ang": 1.603, "bond_order": 0.63, "charge": -0.57, "hydrogen_bonds_accepted": 0, "angle_from_the_leaving_atom": 92}, {"atoms": "Si2–O7", "group": "OH₂", "length_ang": 1.868, "bond_order": 0.43, "charge": -0.66, "hydrogen_bonds_accepted": 0, "angle_from_the_leaving_atom": 177}]}, {"point": "saddle 2", "what": "Between the two ends of its descents, Si2–N5 breaks and H14 moves from O7 to N5.", "unstable_mode_per_cm": "279i", "that_mode_mostly_changes": ["N5–H14"], "free_energy_at_25_C_kJ_per_mol": {"ωB97M-V": 76.7, "PBE0-D3(BJ)": 76.5, "r²SCAN-D4": 71.8, "LC-ωPBE-D3(BJ)": 80.6, "CCSD(T)": 79.1, "ωB97M-V in C-PCM": 63.3}, "energy_without_thermal_terms_by_ωB97M-V_kJ_per_mol": 39.3, "centre": "Si2", "centre's_charge": 2.18, "centre's_neighbours": [{"atoms": "Si2–N5", "group": "NH₂(Si), which leaves", "length_ang": 2.833, "bond_order": 0.09, "charge": -1.02, "hydrogen_bonds_accepted": 0}, {"atoms": "Si2–F1", "group": "F", "length_ang": 1.571, "bond_order": 0.69, "charge": -0.55, "hydrogen_bonds_accepted": 0, "angle_from_the_leaving_atom": 169}, {"atoms": "Si2–F3", "group": "F", "length_ang": 1.563, "bond_order": 0.7, "charge": -0.54, "hydrogen_bonds_accepted": 0, "angle_from_the_leaving_atom": 77}, {"atoms": "Si2–F4", "group": "F", "length_ang": 1.564, "bond_order": 0.7, "charge": -0.54, "hydrogen_bonds_accepted": 0, "angle_from_the_leaving_atom": 77}, {"atoms": "Si2–O7", "group": "OH₂", "length_ang": 1.688, "bond_order": 0.57, "charge": -0.66, "hydrogen_bonds_accepted": 0, "angle_from_the_leaving_atom": 68}], "other_changing_bonds": [{"atoms": "N5–H14", "length_ang": 2.012, "bond_order": 0.05}]}, {"point": "the products' complex", "molecules": "SiHOF₃ + SiH₆N⁺", "free_energy_at_25_C_kJ_per_mol": {"ωB97M-V": -76.7, "PBE0-D3(BJ)": -81.2, "r²SCAN-D4": -81.7, "LC-ωPBE-D3(BJ)": -79.0, "CCSD(T)": -79.6, "ωB97M-V in C-PCM": -103.0}, "energy_without_thermal_terms_by_ωB97M-V_kJ_per_mol": -116.0, "centre": "Si2", "centre's_charge": 2.16, "centre's_neighbours": [{"atoms": "Si2–N5", "group": "NH₃(Si), which leaves", "length_ang": 4.083, "bond_order": 0, "charge": -0.77, "hydrogen_bonds_accepted": 0}, {"atoms": "Si2–F1", "group": "F", "length_ang": 1.581, "bond_order": 0.66, "charge": -0.56, "hydrogen_bonds_accepted": 0}, {"atoms": "Si2–F3", "group": "F", "length_ang": 1.582, "bond_order": 0.67, "charge": -0.56, "hydrogen_bonds_accepted": 0}, {"atoms": "Si2–F4", "group": "F", "length_ang": 1.582, "bond_order": 0.67, "charge": -0.56, "hydrogen_bonds_accepted": 0}, {"atoms": "Si2–O7", "group": "OH", "length_ang": 1.6, "bond_order": 0.8, "charge": -0.89, "hydrogen_bonds_accepted": 1}], "imaginary_modes_counted_as_real_per_cm": ["36i"]}], "barrier": {"at_25_C_kJ_per_mol": {"ωB97M-V": 90.8, "PBE0-D3(BJ)": 91.7, "r²SCAN-D4": 89.7, "LC-ωPBE-D3(BJ)": 97.5, "CCSD(T)": 91.4, "ωB97M-V in C-PCM": 94.7}, "range_over_the_methods_kJ_per_mol": 7.8, "that_range_as_percent_of_ωB97M-V's_barrier": 9, "by_ωB97M-V_it_runs": "from intermediate 1 to saddle 2", "its_parts_by_ωB97M-V_kJ_per_mol": {"energy_in_a_vacuum": 130.9, "the_continuum": -27.8, "zero_point_energy": -9.9, "thermal_enthalpy": 0.8, "minus_T_times_entropy": -3.2}, "the_same_rise_by_the_structures'_B3LYP-D4_kJ_per_mol": 92.1}, "rates": [{"celsius": 25, "barrier_by_ωB97M-V_kJ_per_mol": 90.8, "log10_of_the_rate_per_second_with_1_mol_per_L_of_etchant": {"ωB97M-V": -3.1, "PBE0-D3(BJ)": -3.3, "r²SCAN-D4": -2.9, "LC-ωPBE-D3(BJ)": -4.3, "CCSD(T)": -3.2, "ωB97M-V in C-PCM": -3.8}, "log10_of_the_dilute_rate_constant_from_the_separate_reactants_by_ωB97M-V_L_per_mol_s": -0.7}, {"celsius": 80, "barrier_by_ωB97M-V_kJ_per_mol": 90.3, "log10_of_the_rate_per_second_with_1_mol_per_L_of_etchant": {"ωB97M-V": -0.5, "PBE0-D3(BJ)": -0.6, "r²SCAN-D4": -0.3, "LC-ωPBE-D3(BJ)": -1.5, "CCSD(T)": -0.6, "ωB97M-V in C-PCM": -1.1}}, {"celsius": 160, "barrier_by_ωB97M-V_kJ_per_mol": 93.1, "log10_of_the_rate_per_second_with_1_mol_per_L_of_etchant": {"ωB97M-V": 1.7, "PBE0-D3(BJ)": 1.8, "r²SCAN-D4": 2.3, "LC-ωPBE-D3(BJ)": 1.3, "CCSD(T)": 1.4, "ωB97M-V in C-PCM": 1.7}}], "net_reaction": {"about": "That bond's reaction with the neutral reagent, between separate molecules in the continuum with no explicit water, each at 1 mol/L but for water, which is pure. Against eight measured equilibria, ωB97M-V's net reactions are 28 kJ/mol (109%) too favourable for the four in which HF replaces a borate's OH, and 6 (47%) off on average for the rest.", "smiles": "F[Si](F)(F)N[SiH3] + O >> N[SiH3] + O[Si](F)(F)F", "free_energy_at_25_C_kJ_per_mol": {"ωB97M-V": -30.4, "PBE0-D3(BJ)": -28.5, "r²SCAN-D4": -34.3, "LC-ωPBE-D3(BJ)": -26.5, "CCSD(T)": -30.7, "ωB97M-V in C-PCM": -35.9}, "energy_without_thermal_terms_by_ωB97M-V_kJ_per_mol": -14.7}, "starts_in_the_search": 16373, "series": ["Si–NHSiH₃, with NH₂ or F on the centre, in which what changes is the number of F groups on the centre", "Si–NHSiH₃, with OH or F on the centre, in which what changes is the number of F groups on the centre", "SiF–NHSiH₃, with F or NHSiH₃ on the centre, in which what changes is the number of NHSiH₃ groups on the centre", "SiF₃ bound to N, in which what changes is the group that leaves", "SiF₃ bound to SiH₃ through a bridge, in which what changes is the bridge", "SiF₃–NHSiH₃ with each etchant"], "structures_ang": {"the separate cluster": ["F -2.493 -0.786 0.443", "Si -0.960 -1.150 0.191", "F -0.866 -1.523 -1.352", "F -0.737 -2.488 1.025", "N 0.131 0.044 0.590", "Si 0.981 1.204 -0.412", "H 0.312 0.137 1.595", "H 0.671 2.580 0.040", "H 0.517 0.998 -1.800", "H 2.444 0.985 -0.320"], "the reactants' complex": ["F -2.398 0.119 1.638", "Si -1.760 -0.235 0.248", "F -2.075 0.895 -0.797", "F -2.337 -1.604 -0.271", "N -0.015 -0.360 0.401", "Si 0.958 -1.260 -0.917", "O 0.847 2.129 0.585", "H 0.229 -0.771 1.321", "H 0.710 -2.689 -0.666", "H 0.373 -0.771 -2.178", "H 2.348 -0.835 -0.690", "H 1.092 2.507 -0.277", "H 1.645 2.209 1.134", "H 0.384 0.667 0.468"], "saddle 1": ["F 2.021 -1.168 1.304", "Si 1.054 -1.030 0.065", "F 0.648 -2.480 -0.375", "F 1.825 -0.230 -1.044", "N -0.337 -0.096 0.647", "Si -0.114 1.693 1.180", "O -0.869 -0.654 -1.929", "H -0.803 -0.614 1.415", "H 0.883 1.632 2.261", "H -1.461 2.098 1.609", "H 0.368 2.359 -0.041", "H -0.810 0.000 -2.643", "H -1.397 -1.385 -2.288", "H -1.008 -0.124 -0.160"], "intermediate 1": ["F 0.663 -1.925 -0.910", "Si 0.757 -0.516 -0.158", "F 1.302 0.819 -0.852", "F 0.455 -0.473 1.415", "N -1.025 -0.087 -0.588", "Si -1.847 1.292 0.322", "O 2.544 -0.943 0.173", "H -1.076 0.106 -1.601", "H -2.286 0.713 1.603", "H -0.824 2.339 0.481", "H -2.972 1.718 -0.530", "H -1.601 -0.935 -0.474", "H 2.775 -1.820 0.534", "H 3.137 -0.287 0.587"], "saddle 2": ["F -3.166 1.318 -0.120", "Si -1.686 0.914 0.218", "F -0.728 1.783 -0.662", "F -1.465 1.099 1.755", "N 0.834 -0.306 0.648", "Si 2.084 -0.237 -0.602", "O -1.680 -0.712 -0.236", "H 0.854 -1.187 1.177", "H 3.429 -0.578 -0.075", "H 1.708 -1.209 -1.655", "H 2.092 1.140 -1.140", "H 0.964 0.424 1.357", "H -2.422 -1.265 -0.576", "H -0.819 -1.185 -0.089"], "the products' complex": ["F -0.396 1.789 -1.181", "Si 0.567 1.001 -2.157", "F 1.786 1.944 -2.514", "F -0.212 0.732 -3.507", "N 0.090 -1.125 1.297", "Si -1.178 0.105 1.840", "O 0.997 -0.336 -1.390", "H -0.288 -2.082 1.239", "H -2.211 0.064 0.791", "H -0.453 1.385 1.910", "H -1.645 -0.381 3.149", "H 0.897 -1.171 1.937", "H 1.573 -1.021 -1.769", "H 0.472 -0.904 0.355"]}, "run_times": ["search by a learned potential (OrbMol-v2) plus a model of solvation (14 atoms): 752 s on 16 vCPUs (AMD EPYC).", "convergence of saddles, with the descents to their ends, by B3LYP-D4 in C-PCM water, in PySCF, 2 runs (14 atoms): 214 to 356 s each on 4 vCPUs (AMD EPYC).", "relaxation of the lowest candidates by B3LYP-D4 in C-PCM water, in PySCF, 8 runs (3 to 14 atoms): 15 to 243 s each on 4 vCPUs (AMD EPYC).", "vibrations by B3LYP-D4 in C-PCM water, in PySCF, 5 runs (14 atoms): 91 to 128 s each on 16 vCPUs (AMD EPYC).", "search by a learned potential (OrbMol-v2) plus a model of solvation, 5 runs (3 to 10 atoms): 10 to 213 s each on 4 vCPUs (AMD EPYC).", "vibrations by B3LYP-D4 in C-PCM water, in PySCF, 5 runs (3 to 10 atoms): 7 to 110 s each on 4 vCPUs (AMD EPYC, Intel Xeon).", "def2-TZVPD single points in PySCF, in four functionals in SMD water, and in ωB97M-V also in C-PCM and a vacuum, 10 runs (3 to 14 atoms): 18 to 257 s each on 4 vCPUs (AMD EPYC)."]}